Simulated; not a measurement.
{"material": "amorphous Ge₁₅S₅₀Se₃₅", "nominal_atomic_percent": {"Ge": 15.0, "S": 50.0, "Se": 35.0}, "how_its_cells_were_made": "A learned potential (a NEP) cooled 6 melts of about 100 atoms (starting temperature 1200 K) at 0.7 K/ps, under 0.3 GPa, and another, PET-MAD, annealed them. VASP, in r²SCAN+rVV10 without spin, then relaxed each glass's atoms and volume at 0 K. The melts were cooled under a load, which was chosen to bring six trial glasses near their measured densities. So fast a quench leaves more disorder than a real glass has, and the composition may really crystallise or unmix.", "cell": "Number 5 of 6. One cell's values scatter about the glass's.", "atoms_in_the_cell": {"Ge": 15, "S": 50, "Se": 35}, "structure": {"method": "A learned potential's quench, last relaxed in r²SCAN+rVV10 by our DFT code.", "cubic_cell_side_angstrom": 14.412, "positions_angstrom": {"Ge": [[13.87, 6.27, 12.6], [9.45, 12.74, 11.09], [6.07, 3.95, 13.58], [2.5, 11.36, 5.69], [5.16, 2.55, 2.27], [2.51, 3.65, 4.05], [10.22, 9.94, 12.9], [6.96, 6.83, 7.41], [9.21, 11.73, 4.39], [6.54, 7.38, 4.09], [14.19, 2.66, 5.82], [12.24, 10.77, 5.07], [6.16, 12.9, 4.85], [12.19, 8.05, 0.72], [5.53, 8.0, 1.42]], "S": [[4.04, 2.57, 5.32], [10.0, 5.96, 9.58], [12.34, 12.98, 4.73], [4.28, 10.83, 0.17], [4.75, 0.35, 1.94], [1.16, 3.88, 7.2], [7.52, 14.4, 3.84], [0.04, 4.16, 12.15], [14.05, 9.8, 4.2], [13.42, 1.06, 13.51], [6.35, 7.3, 13.87], [5.17, 6.26, 2.74], [7.32, 3.23, 10.53], [4.43, 13.57, 10.89], [6.96, 4.58, 7.36], [4.67, 12.03, 3.43], [9.16, 11.35, 9.39], [13.44, 11.26, 0.45], [7.82, 14.29, 10.95], [5.79, 3.1, 4.37], [13.72, 5.59, 2.35], [10.4, 9.39, 0.65], [10.71, 1.73, 3.0], [3.26, 3.66, 1.94], [3.59, 9.09, 1.04], [4.27, 10.43, 4.66], [13.78, 7.5, 10.74], [6.93, 3.3, 1.13], [2.35, 9.8, 7.29], [13.28, 11.79, 12.88], [13.19, 2.18, 0.8], [4.81, 10.53, 12.63], [2.05, 2.34, 8.28], [11.58, 4.95, 10.49], [7.44, 11.22, 5.62], [0.74, 2.31, 3.85], [4.41, 0.9, 9.92], [1.89, 5.7, 4.72], [5.42, 7.62, 5.98], [6.14, 9.74, 8.47], [11.44, 13.78, 11.0], [4.88, 2.11, 13.12], [10.48, 9.97, 3.93], [9.25, 11.96, 13.16], [8.09, 0.41, 8.96], [12.27, 3.79, 5.57], [11.43, 0.05, 9.05], [11.88, 6.47, 13.59], [6.9, 9.17, 2.74], [1.01, 1.11, 13.09]], "Se": [[13.33, 8.88, 7.84], [1.54, 4.31, 13.84], [0.31, 1.21, 8.98], [3.11, 10.42, 11.21], [8.58, 6.29, 4.63], [1.29, 6.48, 2.73], [7.89, 4.61, 12.16], [1.43, 6.74, 13.83], [8.5, 12.94, 2.49], [14.31, 9.23, 0.5], [2.56, 0.1, 1.87], [6.88, 11.26, 9.75], [3.62, 2.51, 11.36], [9.92, 1.66, 8.98], [2.08, 13.82, 14.09], [14.01, 0.5, 6.84], [0.84, 11.65, 3.98], [12.11, 7.01, 2.88], [12.48, 0.62, 2.26], [10.42, 13.16, 5.85], [8.77, 8.46, 11.75], [6.13, 7.67, 9.46], [11.74, 10.53, 7.38], [0.4, 6.25, 9.32], [13.06, 4.53, 8.98], [2.34, 12.63, 10.93], [10.07, 8.14, 9.8], [4.65, 5.88, 13.51], [2.86, 13.64, 6.24], [0.66, 10.28, 8.6], [9.01, 7.64, 6.52], [12.33, 10.12, 11.79], [5.11, 13.52, 6.89], [10.95, 2.05, 5.15], [5.81, 4.12, 9.19]]}}, "density": {"method": "The volume that VASP's r²SCAN+rVV10 gave after the learned potential's quench.", "known_error": "It was about 4% under the measured density in 32 chalcogenide glasses and films.", "g_per_cm3": 3.03}, "thermal_conductivity": {"method": "Calculated by the harmonic theory of Allen and Feldman, in r²SCAN+rVV10 without spin, by our plane-wave PAW DFT code. That relaxed the cell's atoms again at its volume, to 0.003 eV/Å, and found its force constants by perturbation theory, at 300 eV and Γ. They were interpolated to 4×4×4 wavevectors, with the long-ranged forces of the Born charges. A mode's diffusivity sums its couplings to the others by the heat flux, and we gave that sum's delta function a Gaussian's standard deviation of 0.52 meV, which is four spacings of the lower half of the modes. The modes have Bose–Einstein statistics, and the structure is frozen at every temperature. Anharmonicity, the long free paths of sound waves, any electrons' heat and a film's interfaces are left out.", "known_error": "It usually reads low, and it failed its check on changes. For about 35 chalcogenide glasses and films at room temperature, it gave a median of about 0.75 of the measured value, and 0.6 to 1.15 for eight in ten. Most bulk selenides read about 0.7, as did Ge₂Sb₂Te₅, the best-measured film, while one laboratory's films and two Te-rich glasses mostly read high. It followed the changes among bulk Ge–Ga–Se glasses, but among like tellurides it did worse than assuming none. Other temperatures are unchecked, and many such glasses soften or crystallise below 600 K.", "at_300_k_w_per_m_k": 0.125, "along_x_y_and_z_at_300_k_w_per_m_k": [0.132, 0.109, 0.135], "by_temperature_w_per_m_k": {"100 K": 0.112, "150 K": 0.119, "200 K": 0.122, "250 K": 0.124, "300 K": 0.125, "400 K": 0.127, "500 K": 0.127, "600 K": 0.128}}, "dielectric_response": {"method": "Perturbation theory in r²SCAN+rVV10 by our DFT code, on one shifted k-point, with the ions' part from the harmonic modes at Γ. One soft mode can dominate that part in a cell.", "known_error": "These weren't checked against measurements, and defect levels in a quenched cell's gap can inflate them. In 99 chalcogenide cells the electronic constant was a median 6% above that of a method in VASP, and the static one 9%.", "electronic_dielectric_constant": 4.97, "static_dielectric_constant": 6.07, "mean_born_charges_e": {"Ge": 2.34, "S": -0.64, "Se": -0.09}}, "run_times": ["r²SCAN+rVV10 relaxation, perturbation theory with a field and Allen–Feldman sums in our DFT code (100 atoms): 837 s on 16 vCPUs (AMD EPYC)."]}